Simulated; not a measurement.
{"formula": "LiLa2IrO6", "space_group": "P2_1/c", "property": "magnetic ordering temperature, exchange couplings and magnons", "method": {"name": "r²SCAN fit to collinear orders' energies, with a classical Monte Carlo", "program": "The DFT code and UppASD 6.0.2", "known_error": "On insulators in our tests, it came within a quarter of the measured ordering temperature for 8 of 17, and was mostly too high."}, "notes": ["These values belong to the calculated collinear order, which may well not be the real one, and another order would have others.", "The couplings are from the energies of collinear orders, with the relaxed crystal held. 17 runs were made, in cells of up to 40 atoms. The k-meshes have 36 to 72 points.", "The model leaves out anisotropy, which can hold a collinear order against a small gain.", "The Curie–Weiss temperature is much rougher than an ordering temperature, and can have the wrong sign where couplings compete.", "A coupling's neighbours are the number of such pairs that an atom of its first site has, on average.", "With the same couplings, quantum spins S would have mean-field and Curie–Weiss temperatures (S + 1)/S times as large as these classical ones.", "The values leave out spin–orbit coupling.", "The remaining notes are on the crystal's structure and ground state.", "The magnetic orders were compared without spin–orbit coupling, which is strong on Ir, and can change which is lowest.", "r²SCAN can choose the wrong magnetic order, or give one to a crystal that really has none."], "caution": "Some of these results are doubtful; see the notes after them.", "values": {"neel_temperature_K": null, "mean_field_temperature_K": null, "curie_weiss_temperature_K": 33, "model_keeps_the_order": false, "magnon_bandwidth_meV": null, "mean_spins_with_what_they_induce_μB": {"Ir": 2.0}, "chief_couplings": [{"pair": "Ir–Ir", "distance_Å": 5.53, "neighbours": 2, "spins": "parallel", "J_meV": 1.3}, {"pair": "Ir–Ir", "distance_Å": 5.55, "neighbours": 4, "spins": "half opposed", "J_meV": 1.5}, {"pair": "Ir–Ir", "distance_Å": 5.63, "neighbours": 2, "spins": "opposed", "J_meV": -5.4}, {"pair": "Ir–Ir", "distance_Å": 5.63, "neighbours": 4, "spins": "half opposed", "J_meV": 2.89}, {"pair": "Ir–Ir", "distance_Å": 7.93, "neighbours": 2, "spins": "parallel", "J_meV": -0.46}]}, "structure": {"cell": {"a": 5.528, "b": 5.627, "c": 9.566, "beta": 124.04}, "sites": [["Li", "2a", 0, 0, 0], ["La", "4e", 0.2366, 0.0505, 0.7456], ["Ir", "2d", 0.5, 0, 0.5], ["O", "4e", 0.1663, 0.1993, 0.4558], ["O", "4e", 0.2679, 0.7203, 0.4592], ["O", "4e", 0.3325, 0.0171, 0.2541]], "relaxed_in": "r²SCAN", "starting_structure": "a measured one from the Crystallography Open Database"}, "ground_state": {"method": "r²SCAN", "program": "dft", "energy_above_hull_meV_per_atom": 0, "magnetic_order": "antiferromagnetic"}, "notes_on_the_results": {"notes": ["They are fitted to E = −Σ J e·e over pairs of unit vectors, so a positive J favours parallel spins. There are 6 couplings, out to 7.9 Å, which take in those of longer bonds. Of the couplings, 1 is too small to tell from none, and taken as none. The fit misses the energies by 0.37 meV per spin, where those energies span 21 meV per spin. So large a misfit could hide weak couplings that matter, so the results are rough.", "All of one atom's couplings add up to: Ir +12.5 meV. In such a sum each counts as positive where it favours this order. In the model, parallel spins lie 2.0 meV per spin above this order, with the structure held.", "Cooled in UppASD, the model ends in a spiral or canted state, 1.8 meV per spin below this order. That gain is 22.2% of the cooled state's energy. In that state the Ir–Ir pairs at 5.55 Å that are opposed in this order have a mean cosine of +0.38, and the Ir–Ir pairs at 5.63 Å that are opposed in this order have a mean cosine of −0.16.", "In a classical Monte Carlo (UppASD) the cooled state orders at 31 K, against 61 K in mean field. Since that state isn't the collinear order that was calculated, neither of its temperatures is given as a value.", "The remaining notes are on the crystal's structure and ground state.", "The ground state's band edges weren't searched for again with spin–orbit coupling, so its gap with that may be too wide.", "Without a U, the gap in r²SCAN of a compound with moments on an open d shell can be several times too narrow.", "By the formula's charges, its Ir has four 5d electrons, and in an octahedron spin–orbit coupling usually leaves such an ion with no moment (J = 0). So the real crystal may well have no moments on Ir, and no order of them. In our tests K₂OsBr₆ and Ba₂YIrO₆ kept their moments even with the coupling, though both are really non-magnetic (Warzanowski et al., doi:10.1103/PhysRevB.108.125120, 2023; and Hammerath et al., arXiv:1707.06027, 2017)."]}, "run_times": {"this_property": ["r²SCAN single point, 17 runs (spin-polarised): from 15 s (20 atoms, 72 k-points) to 46 s (40 atoms, 54 k-points) on 16 vCPUs (AMD EPYC), summing to 6.4 min.", "UppASD, classical Heisenberg Monte Carlo temperature scan with the model's ground state (4 spins and 28 couplings per cell, supercells of some thousands of spins): 28 s on 16 vCPUs (AMD EPYC).", "Together these used 1.8 vCPU-hours."]}}